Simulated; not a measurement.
{"formula": "AgBiSeS", "space_group": "P6_3mc", "property": "orbital make-up of the electronic states", "method": {"name": "r²SCAN+rVV10, with Löwdin's projections of the states", "program": "our DFT code", "known_error": "In our tests on 61 crystals, our DFT code and VASP agreed within 0.05 eV on a centre and 1 point on a share nine times in ten, but another choice of orbitals often changes a share by 10 to 60% of itself, and typically moves a centre by 0.1 eV, or by 0.3 for an early metal's d and 0.7 for a metal's p."}, "notes": ["Our DFT code projects the states on free atoms' orbitals, made orthogonal by Löwdin's method, and our own script averages over energy, so counts and shares are approximate.", "A shell's centre is the mean energy of the middle 80% of its filled states, over all its element's atoms, and its marks are the means around their 10% and 90% points. Its count includes its share of the bonds, so a formally empty shell has one too.", "The shares of the highest filled and the lowest empty state are means over any states that are degenerate with them. Those within 0.3 eV can differ, since a flatter band nearby can outweigh that state.", "The rest of the states lies in shells that aren't named, such as most elements' outer s, or in no orbital, as between the atoms. Most metals' empty p shells aren't projected on, so their neighbours' counts and shares take in part of that weight.", "These states are calculated without spin–orbit coupling, which would split Bi 6p and Se 4p.", "The remaining notes are on the crystal's structure and ground state.", "r²SCAN+rVV10 puts Cu's and Ag's filled d levels too high, so such a compound's gap is typically 0.6 to 1.1 eV too narrow, and can close.", "With spin–orbit coupling a gap in r²SCAN+rVV10 is usually too narrow, so it needn't be nearer the real one than the gap without."], "structure": {"cell": {"a": 4.143, "c": 13.876}, "sites": [["Ag", "2a", 0, 0, 0], ["Bi", "2b", "1/3", "2/3", 0.2227], ["Se", "2b", "1/3", "2/3", 0.5909], ["S", "2a", 0, 0, 0.3233]], "relaxed_in": "r²SCAN+rVV10", "starting_structure": "a calculated one from the Alexandria database"}, "values": {"filled_shells": {"Ag 4d": {"electrons_per_atom": 9.8, "centre_eV": -3.16, "lower_mark_eV": -4.3, "upper_mark_eV": -1.4}, "Bi 6s": {"electrons_per_atom": 2.0, "centre_eV": -10.14, "lower_mark_eV": -13.7, "upper_mark_eV": -3.1}, "Bi 6p": {"electrons_per_atom": 2.2, "centre_eV": null, "lower_mark_eV": null, "upper_mark_eV": -1.4}, "Se 4p": {"electrons_per_atom": 4.8, "centre_eV": -2.4, "lower_mark_eV": -4.7, "upper_mark_eV": -0.4}, "S 3p": {"electrons_per_atom": 4.7, "centre_eV": -2.77, "lower_mark_eV": -5.3, "upper_mark_eV": -0.6}}, "shares_within_0.3_eV_of_the_valence_band_top_percent": {"Se 4p": 42, "S 3p": 25, "Ag 4d": 18, "Bi 6s": 7, "Bi 6p": 4, "the rest": 3}, "shares_within_0.3_eV_of_the_conduction_band_bottom_percent": {"Bi 6p": 59, "Se 4p": 8, "S 3p": 5, "Ag 4d": 1, "the rest": 27}, "shares_of_the_highest_filled_state_percent": {"Se 4p": 44, "S 3p": 26, "Ag 4d": 18, "Bi 6s": 8, "Bi 6p": 2, "the rest": 3}, "shares_of_the_lowest_empty_state_percent": {"Bi 6p": 60, "S 3p": 3, "Se 4p": 3, "Ag 4d": 2, "the rest": 31}}, "ground_state": {"method": "r²SCAN+rVV10", "program": "our DFT code", "energy_above_hull_meV_per_atom": 24, "magnetic_order": "none"}, "notes_on_the_results": {"notes": ["Part of Bi 6p lies far down, among the s bands, which pull its lower mark down to −11.5 eV, and can pull its centre too, which comes out at −4.24 eV, so neither is given as a value.", "Energies are from the valence-band top, and states are counted down to −12 eV, or −17 for Bi 6s, Bi 6p, Se 4p and S 3p. A shell may have gaps between its marks, so its centre is a mean and needn't be a level. Weight in a distant band can pull a mark far out, and the centre too."]}, "run_times": {"this_property": ["Our DFT code, r²SCAN+rVV10 single point with density of states (8 atoms, 147 k-points, 1,024-point k-mesh for the density of states): 15 s on 16 vCPUs (AMD EPYC)."]}}